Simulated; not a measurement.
{"formula": "Ba4RhAg", "space_group": "C2/c", "property": "orbital make-up of the electronic states", "method": {"name": "r²SCAN, with Löwdin's projections of the states", "program": "our DFT code", "known_error": "In our tests on 61 crystals, our DFT code and VASP agreed within 0.05 eV on a centre and 1 point on a share nine times in ten, but another choice of orbitals often changes a share by 10 to 60% of itself, and typically moves a centre by 0.1 eV, or by 0.3 for an early metal's d and 0.7 for a metal's p."}, "notes": ["Our DFT code projects the states on free atoms' orbitals, made orthogonal by Löwdin's method, and our own script averages over energy, so counts and shares are approximate.", "A shell's centre is the mean energy of the middle 80% of its filled states, over all its element's atoms, and its marks are the means around their 10% and 90% points. Its count includes its share of the bonds, so a formally empty shell has one too.", "Energies are from the Fermi level, and states are counted down to −12 eV, or −17 for Ba 5p. A shell may have gaps between its marks, so its centre is a mean and needn't be a level. Weight in a distant band can pull a mark far out, and the centre too.", "Densities of states are of both spins, and are converged to about 5%, except beside narrow peaks and in dips. Those at the Fermi level are averaged over about 0.1 eV, so beside a steep edge they take in its tail.", "The rest of the states lies in shells that aren't named, such as most elements' outer s, or in no orbital, as between the atoms. Most metals' empty p shells aren't projected on, so their neighbours' counts and shares take in part of that weight.", "The empty d shell of Ba is projected on for the shares, and not for the counts.", "The d shell of Ba is wide enough to take in part of the neighbours' states, so its weight at the Fermi level can be too high.", "These states are calculated without spin–orbit coupling, which would split Ba 5p."], "values": {"filled_shells": {"Ba 5p": {"electrons_per_atom": 6.0, "centre_eV": -14.28, "lower_mark_eV": -14.6, "upper_mark_eV": -14.0}, "Rh 4d": {"electrons_per_atom": 9.1, "centre_eV": -1.75, "lower_mark_eV": -2.1, "upper_mark_eV": -1.4}, "Ag 4d": {"electrons_per_atom": 9.9, "centre_eV": -5.0, "lower_mark_eV": -5.0, "upper_mark_eV": -5.0}}, "states_at_the_fermi_level_per_eV_per_atom": 0.3, "mean_states_per_eV_per_atom_in_ranges_from_the_fermi_level": {"−1.5 to 0 eV": 0.65, "−0.3 to 0 eV": 0.46, "0 to 0.3 eV": 0.69, "0 to 1.5 eV": 1.01}, "shares_at_the_fermi_level_percent": {"Ba 5d": 69, "Rh 4d": 4, "the rest": 27}, "states_at_the_fermi_level_per_eV_per_atom_of_its_element": {"Ba 5d": 0.31, "Rh 4d": 0.073, "Ag 4d": 0.008}}, "structure": {"cell": {"a": 17.157, "b": 7.906, "c": 7.97, "beta": 113.26}, "sites": [["Ba", "8f", 0.1234, 0.0448, 0.0536], ["Ba", "8f", 0.1383, 0.4562, 0.6556], ["Rh", "4c", 0.25, 0.25, 0], ["Ag", "4e", 0, 0.2619, 0.25]], "relaxed_in": "r²SCAN", "starting_structure": "a calculated one from the Alexandria database"}, "ground_state": {"method": "r²SCAN", "program": "our DFT code", "energy_above_hull_meV_per_atom": 49, "magnetic_order": "none"}, "notes_on_the_results": {"notes": ["Within 1.5 eV of the Fermi level the density of states, per eV and atom and averaged over about 0.1 eV, is highest (2.54) at the lower end of that range. Unaveraged, it is under 0.002, as in a gap or a very light band, from about −1.22 to −0.87 eV."]}, "run_times": {"this_property": ["Our DFT code, r²SCAN single point with density of states, 2 runs (12 atoms, 5×5×5 k-mesh, 900-point k-mesh for the density of states): 92 s to 1.9 min each on 16 vCPUs (Intel Xeon).", "Of these, the runs added for the analysis of the shells (methods run: r²SCAN) used 30 vCPU-minutes.", "Of these, the runs added for the analysis of the Fermi level (methods run: r²SCAN) used 25 vCPU-minutes.", "A calculation may also rest on runs that weren't added for it."]}}